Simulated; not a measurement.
{"formula": "Cd3Ga2Te6", "space_group": "C2", "property": "refractive index and optical absorption", "method": {"name": "r²SCAN+rVV10 by independent particles, moved to HSE06's gap, without excitons, local fields, phonons or spin–orbit coupling", "program": "dft", "known_error": "In our tests on 54 crystals with direct gaps over 1.2 eV, it missed the refractive index measured below the gap by 3% on average, while Abbe numbers were about a quarter too high, and absorption near the edge was often only half the measured."}, "notes": ["If p, d or f levels of Te form a band edge, spin–orbit coupling mixes them, which can shrink the spread between polarisations.", "The onsets share the error of HSE06's gap. In our tests on 150 semiconductors to which it gave 1 to 4 eV, HSE06 missed the measured gap by 0.3 eV on average, and was up to about 1 eV too narrow in ionic ones.", "The remaining notes are on the crystal's structure and ground state.", "Without spin–orbit coupling, a narrow gap in r²SCAN+rVV10 of a compound of Sb, Te, Hg or Tl can be too wide as well as too narrow.", "With spin–orbit coupling a gap in r²SCAN+rVV10 is usually too narrow, so it needn't be nearer the real one than the gap without."], "caution": "Some of these results are doubtful; see the notes after them.", "structure": {"cell": {"a": 14.082, "b": 6.208, "c": 8.802, "beta": 110.24}, "sites": [["Cd", "2a", 0, 0, 0], ["Cd", "4c", 0.158, 0.4632, 0.8122], ["Ga", "4c", 0.1691, 0.4585, 0.3437], ["Te", "4c", 0.014, 0.2037, 0.2889], ["Te", "4c", 0.1576, 0.7447, 0.5612], ["Te", "4c", 0.1677, 0.6994, 0.0926]], "relaxed_in": "r²SCAN+rVV10", "starting_structure": "a calculated one from the Alexandria database"}, "values": {"refractive_index_at_long_wavelengths": 2.85, "electronic_permittivity": 8.11, "refractive_index_at_589_nm": 3.28, "refractive_index_at_589_nm_by_polarisation": {"at 8° from a": 3.25, "along b": 3.29, "nearly perpendicular to the ab plane": 3.3}, "birefringence_at_long_wavelengths": 0.052, "birefringence_at_589_nm": 0.05, "abbe_number": null, "onset_of_direct_absorption_at_1_per_μm_eV": 1.62, "onset_above_band_gap_eV": 0.08, "onset_of_direct_absorption_at_10_per_μm_eV": 2.52, "direct_absorption_at_589_nm_per_μm": 4.5, "efficiency_of_an_ideal_solar_cell_0.5_μm_thick_by_direct_absorption_percent": 28.0}, "ground_state": {"method": "r²SCAN+rVV10", "program": "dft", "energy_above_hull_meV_per_atom": 18, "magnetic_order": "none"}, "notes_on_the_results": {"notes": ["Every transition is moved up by 0.40 eV, which makes the least direct gap 1.54 eV, as in HSE06. That is also its band gap.", "The transition across r²SCAN+rVV10's least direct gap, at Γ, is allowed: its Kane energy 2|p|²/m is 5.01 eV, as a mean over polarisations. That is summed over the 2 transitions within about 0.03 eV of the lowest.", "Some polarisation reaches 1 per μm at 1.58 eV, and at 1.76 eV all of them do, a spread of 0.18 eV. The first polarisation lies nearly perpendicular to the ab plane and the last nearly perpendicular to the bc plane, 85° apart.", "Up to 9 eV, the mean ε₂, smoothed by 0.1 eV, has a peak of 13 at 5.0 eV.", "Light of 589 nm lies above the direct gap, so the index there is the real part of a complex one, which we haven't tested and which can change fast with the wavelength. The mean index rises by 0.2355 from 656 to 486 nm, for an Abbe number of 9.7, which doesn't count, since the crystal absorbs at or near those wavelengths.", "Sunlight (AM1.5G) offers 27.5 mA/cm² above the band gap of 1.54 eV, of which a film 500 nm thick on a mirror, with no reflection at its front, absorbs 24.5. With only the radiative loss of a perfect absorber with that gap, a film's efficiency would be 28.0%.", "Spin–orbit coupling, which is left out, narrows the least direct gap by 0.28 eV, and may move the onsets by as much. The absorption at 589 nm could then be much stronger."]}, "run_times": {"this_property": ["HSE06 single point with band energies (11 atoms, 36 k-points, bands at 3 k-points): 63 s on 16 vCPUs (AMD EPYC).", "r²SCAN+rVV10 single point with independent-particle optics (11 atoms, 50 k-points, 154 bands, k·p interpolation between the k-points): 50 s on 4 vCPUs (AMD EPYC).", "r²SCAN+rVV10 single point with independent-particle optics (11 atoms, 50 k-points, 1 k-point for the optics, 19 empty bands): 42 s on 4 vCPUs (AMD EPYC).", "Together these used 23 vCPU-minutes."]}}